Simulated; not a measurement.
{"step": "CH3* → CH2* + H*", "covered_by": "Si*, 18 in the cell, or 15.6 a nm²", "face": "NiSi₂(111)", "about": "Part of a network of reactions for the thermal atomic layer deposition of NiSi2 on itself. The slab was cut from the crystal at rev-vdW-DF2's lattice (a = 5.437 Å), and is 10.9 Å thick, with its lowest 50% of atoms held and Si outermost. In rev-vdW-DF2 it had the lowest surface energy of 18 endings of 9 low-index faces that aren't polar, each in its smallest cell, at chemical potentials midway between those of the film's equilibria with its two neighbouring solids. In rev-vdW-DF2's tests of this slab with Cl, CO and an adatom, a finer k-mesh than the energies' moved an energy of adsorption by up to 0.02 eV (2.5%), a wider cell (where the site was the same) by 0.009 eV (1.1%), and more held layers by 0.01 eV (1.2%), where the percentages are of those energies' mean size.", "method": "Plane-wave PAW DFT in our DFT code. rev-vdW-DF2 made the structures and vibrations, from starts that learned potentials proposed, and r²SCAN+rVV10, optB88-vdW and RPBE are single points on those structures. optB88-vdW is close kin to rev-vdW-DF2, so their agreement shows little. RPBE has no dispersion, so it binds large fragments too weakly, to the slab and to each other. A star marks what is adsorbed. Energies are electronic, with no zero-point energy unless they say so. PET-MAD ran with D3 dispersion. The slab is Ni36Si72, with its lowest 54 atoms held, in a cell of 1.15 nm² by 30 Å, with a dipole correction. Its k-mesh is 2×2 shifted for structures and 3×3 shifted for energies, which are extrapolated from a Gaussian smearing of 0.2 eV. Each energy had a search for lower electronic states. rev-vdW-DF2's also tested for a magnet, and the other methods have spin only where it found one. In a bond or a structure the slab's atoms are marked (s) and the layer's (l), and z is from the slab's highest atom under the layer alone. Atoms count as bonded within 1.22 times the sum of their covalent radii plus 0.1 Å, and hollows of different stacking aren't told apart. Wavenumbers are with the slab held still, so by the reduced mass the stretch of a bond to one of its atoms is too low, by up to about half where that atom is much the lighter. The layer is held still too, so the stretch of a heavy atom's bond to one of its light atoms can be several times too low. The layer serves as the surface. Its atoms stay near their places in the lowest arrangement found in which all touch the slab, and none of the slab's moves by over about 1.8 Å. Each energy is taken against that layer alone. Whatever the equation names is added to the whole layer. Whether such a layer would form, or last at a process's temperature, isn't tested here. Each reactant and product is at its lowest found, in a cell of its own with the whole layer.", "the_layer_alone_in_rev-vdW-DF2": {"copies_by_their_bonds": {"Si to 1 Ni and 3 Si": 9, "Si to 1 Si": 9}, "contacts_of_bonding_length_between_copies": {"Si–Si": 27}}, "search": "The learned potential PET-MAD began 18 scans and 40 guesses with the bonds half made, and refined the lowest. DFT tried 1 of its lowest paths, and a lower one may exist. Moves between sites are taken to be faster than the step.", "known_errors": ["Against 15 barriers of small molecules on Ru, Rh, Ir and NiAl, derived from measurements (three are those of functionals that match molecular beams, one of them RPBE), the mean absolute error was 0.41 eV (46% of the mean size) in rev-vdW-DF2, 0.50 (55%) in r²SCAN+rVV10, 0.35 (39%) in optB88-vdW and 0.16 (18%) in RPBE. On average rev-vdW-DF2 put the 7 from the gas 0.56 eV (77%) too low, the 5 splittings on the surface 0.29 eV (31%) too low and the 3 recombinations 0.28 eV (22%) too high. In rev-vdW-DF2, 29 differences between them of over 0.2 eV (0.87 on average) were 58% off, and 86% had the right sign. So rev-vdW-DF2 missed our pass mark (0.2 eV and 25%, with differences under 50% off and 85% right in sign). RPBE met it. Trends between faces are barely tested. No measured case had a halogen, a precursor or a large ligand, or was on Mo or a silicide.", "That check is of clean faces. Among spectators only two values were checked, water's binding among O on Ru and CO's barrier to burning among O on Rh (with 0.44 of a layer, against the measured 0.5), and the mean absolute error was 0.18 eV (20% of the mean size) in rev-vdW-DF2, 0.33 (37%) in r²SCAN+rVV10, 0.18 (21%) in optB88-vdW and 0.27 (30%) in RPBE. These are too few for a pass.", "A lower arrangement may exist. A fragment that is no step's reactant has seldom had such a start.", "Of 161 random states and tops on covered faces, a search twice as long from another seed found one lower by over 0.1 eV for 29 (18%), by 1.12 eV at most, and only a higher one for 25. It found one for 1 of the 2 that had none.", "In 14 random cases with no spin in the narrower cells, VASP's r²SCAN+rVV10 gave the saddles' heights over their two ends within 0.008 eV of this program's on average (1.0% of their mean size), and 0.04 eV at worst."], "outcome": "The top is a saddle that was converged on DFT's forces, with a negative curvature along its mode. DFT relaxations from its two sides gave the structures before and after it. Those could stop at 0.05 eV/Å, so either may be a shelf and no true minimum.", "top_above_the_reactants_eV": {"covered": {"rev-vdW-DF2": 2.48, "r²SCAN+rVV10": 2.77, "optB88-vdW": 2.55, "RPBE": 2.71, "range": "0.29 eV, 11% of their mean size (0.29 eV without RPBE)"}, "clean": {"rev-vdW-DF2": 1.88, "r²SCAN+rVV10": 2.01, "optB88-vdW": 1.93, "RPBE": 2.03}}, "top_above_the_products_eV": {"covered": {"rev-vdW-DF2": 1.08, "r²SCAN+rVV10": 1.13, "optB88-vdW": 1.04, "RPBE": 1.08, "range": "0.09 eV, 8% of their mean size (0.09 eV without RPBE)"}, "clean": {"rev-vdW-DF2": 0.85, "r²SCAN+rVV10": 0.94, "optB88-vdW": 0.91, "RPBE": 0.88}}, "reaction_energy_eV": {"covered": {"rev-vdW-DF2": 1.4, "r²SCAN+rVV10": 1.64, "optB88-vdW": 1.51, "RPBE": 1.63, "range": "0.24 eV, 16% of their mean size (0.24 eV without RPBE)", "signs": "agree"}, "clean": {"rev-vdW-DF2": 1.03, "r²SCAN+rVV10": 1.08, "optB88-vdW": 1.02, "RPBE": 1.15}}, "rise_of_the_top_from_the_clean_face_eV": {"rev-vdW-DF2": 0.28, "r²SCAN+rVV10": 0.43, "optB88-vdW": 0.09, "RPBE": 0.3, "range": "0.34 eV, 124% of their mean size (0.34 eV without RPBE)", "signs": "agree"}, "rates": {"about": "By transition-state theory, at kT/h over the highest in free energy of the top and the two sides, with no tunnelling, diffusion or count of equivalent paths. Where two fragments meet, a constant is per site, and is to be multiplied by both coverages. The adsorbate's atoms vibrate harmonically on a rigid slab, with imaginary modes and those under 50 cm⁻¹ raised to that, which understates the entropy of what is loosely bound. They leave out the layer's own vibrations and the entropy of its arrangements.", "°C": [200, 300, 400], "forward": {"rev-vdW-DF2_zero_point_change_to_the_top_eV": -0.2, "rev-vdW-DF2_prefactor_over_the_top_at_300_°C_per_s": "4.0e+12", "log10_rate_constant_per_s": {"rev-vdW-DF2": [-11.8, -7.5, -4.5], "r²SCAN+rVV10": [-14.9, -10.0, -6.6], "optB88-vdW": [-12.5, -8.1, -4.9], "RPBE": [-14.3, -9.5, -6.2], "range": [3.1, 2.5, 2.1], "range_without_RPBE": [3.1, 2.5, 2.1]}}, "backward": {"rev-vdW-DF2_zero_point_change_to_the_top_eV": -0.1, "rev-vdW-DF2_prefactor_over_the_top_at_300_°C_per_s": "2.1e+13", "log10_rate_constant_per_s": {"rev-vdW-DF2": [2.8, 4.7, 6.1], "r²SCAN+rVV10": [2.2, 4.2, 5.6], "optB88-vdW": [3.2, 5.1, 6.4], "RPBE": [2.7, 4.7, 6.0], "range": [1.0, 0.9, 0.8], "range_without_RPBE": [1.0, 0.9, 0.8]}}}, "in_rev-vdW-DF2": {"apart": {"CH3*": "C to 1 Si", "CH2*": "C to 2 Si", "H*": "H to 1 Si"}, "along_the_path": {"before": {"eV_against_the_top_on_the_structures_mesh": -1.72, "parting_C1–H4_Å": 1.1, "bonded": "C to 1 Si"}, "top": {"eV_against_the_top_on_the_structures_mesh": 0.0, "parting_C1–H4_Å": 1.89, "bonded": "C to 1 Si; H to 1 Si"}, "after": {"eV_against_the_top_on_the_structures_mesh": -0.34, "parting_C1–H4_Å": 3.33, "bonded": "C to 1 Si; H to 1 Si"}}, "at_the_top": {"bonds_to_the_slab_Å": {"C1–Si(l)": [1.8], "H4–Si(l)": [1.6]}, "own_bonds_Å": {"C1–H2": 1.09, "C1–H3": 1.09}, "bader_charge_e": -1.28, "bader_charges_e": {"C1": -0.95, "H2": 0.04, "H3": 0.05, "H4": -0.41}, "work_function_eV": {"the_layer_alone": 4.77, "with_it": 4.55}, "wavenumbers_cm-1": "781i 141 230 366 631 653 673 743 1307 1452 3014 3108", "structure_Å": "C1 0.00 0.00 4.41; H2 0.04 0.89 5.04; H3 -0.03 -0.95 4.95; H4 1.87 -0.08 4.14; Si(l) -0.56 0.11 2.70; Si(l) 2.90 0.05 2.92"}}, "doubts": ["Some of these results are doubtful; see the notes after them."], "notes_on_the_results": {"doubts": ["CH3* moves an atom of the slab or the layer by 1.42 Å, so it doesn't simply lie on the face as that was cut.", "CH2* moves an atom of the slab or the layer by 1.42 Å, so it doesn't simply lie on the face as that was cut.", "In rev-vdW-DF2 1 of 6 starts of CH2* didn't stay as they were. The lowest of those moved an atom of the surface by 2.0 Å, 0.26 eV below the given state, which may be short-lived.", "The top moves distant atoms of the slab or the layer by up to 0.52 Å, so its energy may include a change of the face itself."]}, "run_times": ["a search for a fragment's layers with the learned potential PET-MAD (129 atoms): 3,088 s on 16 vCPUs (AMD EPYC).", "anneals by molecular dynamics, and relaxations with a learned potential, and not DFT (126 atoms): 99 s on one shared H100.", "relaxations with a learned potential, and not DFT (126 atoms): 1 s on one shared H100.", "rev-vdW-DF2 relaxation of a slab in our DFT code, 2 runs (126 atoms): 89 to 274 s each on 16 vCPUs (AMD EPYC, Intel Xeon).", "rev-vdW-DF2 single point on a slab in our DFT code, with a search for lower electronic states, 4 runs (126 to 130 atoms): 62 to 1,192 s each on 16 vCPUs (AMD EPYC, Intel Xeon).", "a search for a fragment's poses with the learned potential PET-MAD (130 atoms): 202 s on 16 vCPUs (AMD EPYC).", "a search for a step's saddles with the learned potential PET-MAD (130 atoms): 4,547 s on 16 vCPUs (Intel Xeon).", "rev-vdW-DF2 search for a saddle and its ends in our DFT code, with the learned potential PET-MAD choosing the steps (130 atoms): 1,418 s on 16 vCPUs (Intel Xeon).", "r²SCAN+rVV10 single point on a slab in our DFT code, with a search for lower electronic states, 2 runs (126 to 130 atoms): 183 to 443 s each on 16 vCPUs (AMD EPYC, Intel Xeon).", "optB88-vdW single point on a slab in our DFT code, with a search for lower electronic states, 2 runs (126 to 130 atoms): 69 to 143 s each on 16 vCPUs (AMD EPYC, Intel Xeon).", "RPBE single point on a slab in our DFT code, with a search for lower electronic states, 2 runs (126 to 130 atoms): 53 to 68 s each on 16 vCPUs (AMD EPYC).", "rev-vdW-DF2 force constants of an adsorbate by finite differences in our DFT code (130 atoms): 1,385 s on 16 vCPUs (Intel Xeon)."]}